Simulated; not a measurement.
{"formula": "Sr3Ga2S6", "space_group": "C2/c", "property": "relaxed structure and formation energy", "method": {"name": "r²SCAN", "program": "dft", "known_error": "On compounds other than oxides and halides in our tests, it missed measured formation enthalpies by 0.06 eV per atom and volumes by 1.6% on average. Its competing phases and elements may have used any of our builds. Put on one zero, their energies agreed within 0.13 meV per atom in nine of ten, but about one magnetic run in fifty ended in another state."}, "notes": ["A learned potential took the relaxation's first steps, and DFT finished it. No distortion of lower symmetry was looked for, except any that an order of spins or orbitals brings, so the crystal may be unstable against one.", "The hull is built from a list of measured and predicted phases of these elements, in the same method. Most of those were relaxed by a learned potential and then loosely by DFT, which in a few left the potential's cell as it was.", "A label such as Sr1 counts that element's sites, in the structure's order.", "Our list of phases has no other structure of this formula, so none was compared.", "The gap in r²SCAN is typically 20 to 30% too narrow, by our tests."], "values": {"formation_energy_eV_per_atom": -1.722, "energy_above_hull_meV_per_atom": 52, "cohesive_energy_eV_per_atom": 4.34, "band_gap_eV": 3.33, "gap_is_direct": true, "least_direct_gap_eV": 3.33, "density_g_per_cm3": 3.63, "volume_Å3_per_atom": 24.75, "magnetic_order": "none", "dimensions_of_bonding": 3, "is_polar": false, "nearest_neighbours_Å": {"Ga–S": 2.23, "Sr–S": 2.97}, "neighbours": {"Sr1": "8 S at 2.97 to 3.44 Å", "Sr2": "7 S at 2.99 to 3.21 Å", "Ga": "4 S at 2.23 to 2.34 Å [GaS₄ tetrahedron, angles 99 to 120°]", "S1": "1 Ga at 2.24 Å and 4 Sr at 2.97 to 3.17 Å", "S2": "1 Ga at 2.23 Å and 4 Sr at 3.08 to 3.17 Å", "S3": "2 Ga at 2.29 and 2.34 Å (81° apart) and 3 Sr (1 at 3.18, 1 at 3.21 and 1 at 3.44 Å)"}, "shortest_distances_of_other_pairs_Å": {"Ga–Ga": 3.01, "Sr–Ga": 3.53}, "lowest_mixture_of_other_formulas": [{"formula": "SrGa2S4", "space_group": "Fddd", "share_of_atoms": 0.636, "formation_energy_eV_per_atom": -1.379, "structure_is_from": "the Materials Project"}, {"formula": "SrS", "space_group": "Fm-3m", "share_of_atoms": 0.364, "formation_energy_eV_per_atom": -2.464, "structure_is_from": "the Materials Project"}], "energy_above_that_mixture_meV_per_atom": 52}, "structure": {"cell": {"a": 8.843, "b": 13.969, "c": 8.815, "beta": 90.31}, "sites": [["Sr", "4e", 0, 0.032, 0.25], ["Sr", "8f", 0.0962, 0.3643, 0.0042], ["Ga", "8f", 0.1819, 0.1615, 0.569], ["S", "8f", 0.0665, 0.139, 0.9672], ["S", "8f", 0.1768, 0.4529, 0.3257], ["S", "8f", 0.2093, 0.3118, 0.6691]], "relaxed_in": "r²SCAN", "before_relaxation": {"source": "a guess, made by putting other elements into another crystal's structure, and relaxing or resizing it with learned potentials", "space_group": "C2/c", "cell": {"a": 8.825, "b": 13.962, "c": 8.813, "beta": 90.38}, "sites": [["Sr", "4e", 0, 0.0313, 0.25], ["Sr", "8f", 0.0971, 0.3647, 0.0036], ["Ga", "8f", 0.1824, 0.162, 0.5693], ["S", "8f", 0.066, 0.1396, 0.9689], ["S", "8f", 0.177, 0.4527, 0.3245], ["S", "8f", 0.2087, 0.3129, 0.6692]]}}, "notes_on_the_results": {"notes": ["Through its 8 S, Sr1 shares faces with 2 Sr, edges with 4 Sr and 4 Ga, and corners with 8 Sr and 2 Ga. Through its 7 S, Sr2 shares a face with 1 Sr, edges with 5 Sr and 2 Ga, and corners with 6 Sr and 5 Ga. Through its 4 S, Ga shares edges with 4 Sr and 1 Ga, and corners with 6 Sr.", "The formation energy is relative to fcc Sr (ferromagnetic in r²SCAN, unlike the real metal; the moments lower that metal by about 8 meV per Sr atom), α-Ga and orthorhombic S₈.", "The relaxed crystal is itself among the listed phases, one built by analogy with a form of Ba₃Ga₂S₆.", "No moments survive from a start with parallel spins.", "The band gap is direct, at Γ."]}, "run_times": {"relaxation_and_ground_state": ["The learned potential PET-MAD, first guess at the structure, which DFT may not use (22 atoms): 10 s on 4 vCPUs (AMD EPYC).", "r²SCAN single point (22 atoms, 16 k-points, spin-polarised): 22 s on 4 vCPUs (AMD EPYC).", "r²SCAN single point (22 atoms, 72 k-points): 11 s on 16 vCPUs (AMD EPYC).", "r²SCAN relaxation (22 atoms, 16 k-points, 6 steps): 8 s on 16 vCPUs (AMD EPYC).", "r²SCAN single point with band energies (22 atoms, 16 k-points, bands at 60 k-points): 16 s on 16 vCPUs (AMD EPYC).", "r²SCAN single point with band energies (22 atoms, 16 k-points, bands at 5 k-points): 15 s on 4 vCPUs (AMD EPYC).", "Together these used 12 vCPU-minutes."]}}